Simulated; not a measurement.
{"material": "amorphous Zr₆₁Hf₃₉ oxide", "family": "amorphous high-κ oxides", "design": {"base": "Hf", "second": "Zr", "second_percent": 61, "third": null, "third_percent": 0, "fourth": null, "fourth_percent": 0, "nitrogen": 0}, "nominal_atomic_percent": {"Hf": 13.0, "O": 66.67, "Zr": 20.33}, "method": "One cell of this glass, which learned potentials quenched from the melt and DFT then relaxed. One cell's values scatter about the glass's. Springs kept the hot anions from pairing. So fast a quench leaves more disorder than a real glass has, and the composition may really crystallise or unmix. VASP then calculated the cells in r²SCAN+rVV10 at one k-point, without spin. A learned potential proposes how the ions follow a strain or a field, and directions in which it slides are pinned. That can leave one cell's modulus a fifth too high. The moduli are Voigt's averages, an upper bound. Neighbours are counted within 1.32 times the cation's usual distance to its three nearest anions, and their means are over the cations. The mean bond length averages each kind of bond's median. The formation energy is from the elements' crystals and molecules, with no correction. The electrons' responses are plain r²SCAN's. The spectrum is of independent electrons on a finer mesh, with the empty bands raised by HSE06's shift. Tauc's line is fitted where α is 30,000 to 200,000 per cm, and no gap is given where it ends well below the cells' lowest transitions. The index is at 633 nm, from ε∞ in a finite field, with that spectrum's dispersion.", "check_against_measurements": {"summary": "Against measurements on dense films and bulk glasses of oxides and oxynitrides, this method's mean error, and its root-mean-square error in a change, were: density 1% low and 5% (45 cases); Young's modulus 18% low and 21% (29 cases); index 1% high and 3% (34 cases); dielectric constant κ 3% low and 37% (76 cases); Tauc gap 13% low and 23% (31 cases, and 1 with no value). Over amorphous materials of all sorts, they were 1% high and 2% for 50 bond lengths, and 1% high and 13% for 53 coordination numbers. No formation energy or thermal conductivity was compared.", "properties": {"density": {"bar": "met", "least_change_taken_as_resolved": "12%"}, "Young's modulus": {"bar": "missed, with an error in a change of 21% (23% among films), against a bar of 11% and 64% for predicting no change", "least_change_taken_as_resolved": "26%"}, "refractive index": {"bar": "missed, with an error in a change of 4.1% among films, against a bar of 3.5% and 19% for predicting no change", "least_change_taken_as_resolved": "7%"}, "dielectric constant κ": {"bar": "missed, with an error in a change of 37% (45% among films), against a bar of 15% and 90% for predicting no change", "least_change_taken_as_resolved": "57%"}, "Tauc gap": {"bar": "missed, with an error in a change of 23%, against a bar of 9% and 39% for predicting no change", "least_change_taken_as_resolved": "26%"}, "mean bond length": {"bar": "missed, with an error in a change of 2.7% among films, against a bar of 2% and 22% for predicting no change", "least_change_taken_as_resolved": "4%"}, "mean coordination number": {"bar": "missed, with an error in a change of 13% (15% among films), against a bar of 10% and 69% for predicting no change", "least_change_taken_as_resolved": "17%"}}}, "known_limit": "In the comparison with measurements, five of nine films with much La or Zr had a calculated κ of 1.6 to 1.8 times the measured one, though two of LaLuO₃ had a third too little. So a rise in κ that comes from adding either may not be real.", "atoms_in_the_cell": {"Hf": 13, "O": 68, "Zr": 21}, "density_g_per_cm3": 7.163, "youngs_modulus_gpa": 140.729, "mean_coordination": 6.618, "mean_bond_length_angstrom": 2.121, "formation_energy_ev_per_atom": -3.687, "static_dielectric_constant": 22.422, "refractive_index": 2.178, "tauc_gap_ev": 5.132, "bulk_modulus_gpa": 126.099, "shear_modulus_gpa": 53.55, "electronic_dielectric_constant": 4.59, "hse06_gap_between_levels_at_gamma_ev": 5.106, "failures": [], "structure_from_the_learned_potential": {"cubic_cell_side_angstrom": 10.751, "positions_angstrom": {"Hf": [[9.584, 4.429, 3.253], [9.022, 4.239, 8.836], [5.552, 2.935, 4.335], [5.392, 2.99, 7.978], [8.864, 1.14, 3.611], [3.442, 2.668, 0.933], [2.272, 8.267, 5.911], [2.488, 4.568, 8.29], [1.904, 3.221, 3.722], [9.299, 6.564, 0.574], [6.855, 2.669, 1.011], [5.995, 5.727, 9.845], [5.29, 0.572, 10.05]], "O": [[1.238, 9.586, 1.743], [3.936, 0.42, 8.492], [5.229, 2.572, 2.314], [1.065, 7.133, 4.72], [8.343, 2.705, 10.32], [6.309, 9.459, 7.377], [8.326, 8.389, 0.665], [0.344, 3.479, 2.062], [2.377, 1.693, 2.452], [6.655, 9.734, 4.904], [4.233, 7.523, 5.301], [1.352, 1.896, 5.205], [6.57, 6.495, 6.36], [9.244, 5.804, 4.802], [0.018, 7.9, 0.088], [6.201, 4.586, 0.836], [0.629, 4.556, 4.502], [8.019, 6.26, 9.715], [6.854, 0.663, 0.546], [4.544, 4.995, 8.424], [5.124, 2.637, 10.205], [3.698, 0.617, 0.539], [4.836, 9.607, 2.338], [10.277, 0.838, 2.196], [5.824, 7.012, 0.836], [5.771, 7.358, 8.703], [3.423, 2.882, 7.545], [8.722, 3.402, 6.932], [0.033, 5.973, 2.09], [2.419, 6.823, 1.411], [0.534, 7.662, 7.213], [2.681, 3.894, 10.275], [9.299, 10.382, 4.877], [2.588, 5.57, 6.46], [9.956, 8.301, 2.942], [5.864, 3.973, 6.199], [3.596, 2.991, 4.819], [7.294, 4.3, 3.97], [9.67, 2.676, 4.599], [6.643, 7.743, 3.217], [1.148, 9.897, 5.876], [5.535, 9.376, 10.185], [1.649, 6.013, 9.495], [5.292, 1.553, 6.304], [4.946, 5.156, 4.003], [0.511, 9.871, 8.666], [2.711, 8.839, 3.748], [0.548, 4.197, 7.394], [10.195, 4.76, 10.506], [2.776, 9.271, 9.776], [6.943, 4.243, 8.695], [10.09, 2.33, 8.804], [3.016, 7.753, 7.787], [6.687, 1.256, 8.438], [1.46, 1.267, 7.562], [7.064, 1.547, 4.513], [8.294, 5.719, 2.109], [8.762, 8.243, 6.109], [2.842, 4.215, 2.116], [8.065, 10.081, 2.555], [9.102, 5.895, 7.428], [3.775, 9.802, 6.326], [3.843, 0.372, 4.221], [8.516, 2.773, 2.159], [9.733, 0.313, 10.614], [9.087, 0.745, 7.037], [1.39, 1.75, 10.724], [8.688, 9.382, 8.502]], "Zr": [[4.476, 8.988, 8.282], [8.654, 0.848, 9.065], [0.166, 5.859, 6.08], [7.64, 7.773, 7.852], [8.336, 8.635, 4.118], [10.277, 2.256, 0.638], [1.522, 5.206, 0.77], [2.938, 10.534, 2.395], [4.577, 5.701, 5.949], [6.963, 0.387, 6.326], [9.89, 9.684, 1.351], [1.236, 7.71, 2.734], [1.344, 8.009, 9.208], [10.607, 2.358, 6.615], [3.092, 1.166, 6.141], [4.792, 9.269, 4.392], [7.772, 4.924, 5.96], [1.946, 0.41, 9.323], [10.176, 9.594, 6.805], [6.45, 8.947, 1.241], [6.282, 5.807, 2.553]]}}, "structure_relaxed_by_dft": {"cubic_cell_side_angstrom": 10.727, "positions_angstrom": {"Hf": [[9.553, 4.42, 3.258], [8.982, 4.235, 8.832], [5.525, 2.897, 4.328], [5.363, 2.977, 7.949], [8.87, 1.135, 3.592], [3.447, 2.672, 0.932], [2.284, 8.225, 5.895], [2.469, 4.565, 8.273], [1.88, 3.203, 3.716], [9.281, 6.55, 0.596], [6.832, 2.648, 1.007], [5.978, 5.71, 9.831], [5.275, 0.567, 9.995]], "O": [[1.237, 9.572, 1.731], [3.925, 0.427, 8.445], [5.215, 2.528, 2.302], [1.042, 7.134, 4.704], [8.283, 2.714, 10.277], [6.317, 9.432, 7.348], [8.309, 8.368, 0.663], [0.342, 3.475, 2.079], [2.383, 1.691, 2.445], [6.651, 9.713, 4.887], [4.215, 7.48, 5.265], [1.333, 1.874, 5.187], [6.544, 6.482, 6.328], [9.202, 5.802, 4.788], [0.022, 7.885, 0.104], [6.168, 4.561, 0.842], [0.623, 4.552, 4.509], [8.008, 6.205, 9.723], [6.859, 0.638, 0.51], [4.52, 4.999, 8.368], [5.126, 2.625, 10.181], [3.668, 0.622, 0.499], [4.839, 9.61, 2.323], [10.282, 0.846, 2.192], [5.817, 6.998, 0.826], [5.776, 7.335, 8.683], [3.393, 2.875, 7.53], [8.7, 3.392, 6.934], [0.037, 5.964, 2.099], [2.421, 6.819, 1.39], [0.537, 7.651, 7.203], [2.729, 3.921, 10.249], [9.288, 10.368, 4.886], [2.55, 5.579, 6.442], [9.927, 8.282, 2.926], [5.844, 3.95, 6.176], [3.569, 2.98, 4.82], [7.262, 4.274, 3.96], [9.641, 2.687, 4.59], [6.617, 7.729, 3.215], [1.195, 9.89, 5.893], [5.515, 9.347, 10.154], [1.6, 5.987, 9.475], [5.273, 1.547, 6.274], [4.921, 5.113, 3.993], [0.516, 9.851, 8.674], [2.708, 8.824, 3.737], [0.528, 4.199, 7.397], [10.164, 4.715, 10.521], [2.783, 9.25, 9.76], [6.905, 4.245, 8.645], [10.064, 2.341, 8.827], [3.024, 7.709, 7.78], [6.658, 1.251, 8.403], [1.437, 1.272, 7.564], [7.064, 1.541, 4.505], [8.269, 5.69, 2.11], [8.778, 8.217, 6.095], [2.832, 4.208, 2.115], [8.059, 10.081, 2.55], [9.049, 5.894, 7.416], [3.802, 9.748, 6.3], [3.85, 0.375, 4.207], [8.496, 2.755, 2.144], [9.741, 0.337, 10.587], [9.084, 0.754, 7.041], [1.404, 1.807, 10.701], [8.679, 9.357, 8.492]], "Zr": [[4.485, 8.948, 8.253], [8.622, 0.849, 9.063], [0.147, 5.863, 6.066], [7.644, 7.75, 7.829], [8.314, 8.618, 4.119], [10.256, 2.292, 0.612], [1.523, 5.191, 0.769], [2.941, 10.515, 2.38], [4.553, 5.671, 5.946], [6.968, 0.394, 6.301], [9.879, 9.68, 1.341], [1.229, 7.696, 2.722], [1.35, 7.992, 9.199], [10.588, 2.366, 6.616], [3.076, 1.136, 6.124], [4.789, 9.226, 4.372], [7.738, 4.905, 5.95], [1.95, 0.422, 9.327], [10.181, 9.584, 6.798], [6.439, 8.946, 1.223], [6.255, 5.792, 2.557]]}}, "run_times": ["melt and quench on the learned potential PET-MAD-S 1.6, 6 runs (99 to 102 atoms): 3,429 to 4,422 s each on 4 vCPUs (Intel Xeon).", "r²SCAN+rVV10 relaxation in VASP, 6 runs (99 to 102 atoms): 309 to 1,615 s each on 16 vCPUs (AMD EPYC, Intel Xeon).", "r²SCAN response to a field in VASP, 4 runs (99 to 102 atoms): 1,463 to 2,688 s each on 16 vCPUs (AMD EPYC).", "r²SCAN+rVV10 force constants in VASP, 4 runs (99 to 102 atoms): 543 to 850 s each on 16 vCPUs (AMD EPYC, Intel Xeon).", "r²SCAN+rVV10 elastic constants in VASP, 6 runs (99 to 102 atoms): 685 to 1,283 s each on 16 vCPUs (AMD EPYC, Intel Xeon).", "HSE06 levels in VASP, 4 runs (99 to 102 atoms): 175 to 285 s each on 16 vCPUs (AMD EPYC, Intel Xeon).", "r²SCAN optical spectrum in VASP, 4 runs (99 to 102 atoms): 553 to 1,111 s each on 16 vCPUs (AMD EPYC, Intel Xeon)."]}